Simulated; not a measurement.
{"film": "NiAl", "face": "NiAl(110)", "precursor": "Ni(iPr-amd)2", "co_reactants": ["Al(CH3)3", "H2"], "abbreviations": {"HiPr-amd": "N,N'-diisopropylacetamidine, C8H18N2", "iPr-amd": "N,N'-diisopropylacetamidinate, C8H17N2"}, "about": "A calculated cycle of thermal atomic layer deposition (ALD), in growth on one face of the film itself, so it says nothing of nucleation on another material. Its values are calculated, and use a measurement only where they say so. The precursor and the process may never have been tried, and volatility wasn't calculated. * marks an adsorbed species, (g) a gas and (s) a solid. Formulas show which atoms are joined, and no multiple bonds.", "caveat": "In rev-vdW-DF2's tests of this slab with Cl, CO and an adatom, a finer k-mesh than the energies' moved an energy of adsorption by up to 0.02 eV (1.2%), a wider cell (where the site was the same) by 0.01 eV (1.1%), and more held layers by 0.04 eV (2.9%), where the percentages are of those energies' mean size.", "series": ["Thermal ALD on NiAl(110) with Al(CH3)3 and then H2, in which the metal's precursor changes", "Thermal ALD on NiAl(110) from Ni(iPr-amd)2, in which the co-reactant changes", "Thermal ALD from Ni(iPr-amd)2 and Al(CH3)3 and then H2, in which the film or its face changes"], "conditions": "Ni(iPr-amd)2 at 10 Pa for 2 s, then Al(CH3)3 at 100 Pa for 10 s, then H2 at 100 Pa for 10 s, each followed by 5 s in vacuum. Single Al(CH3)3 units are in equilibrium with larger molecules, which are taken to land as such units with no barrier.", "method": {"slab": "The slab was cut from the crystal at rev-vdW-DF2's lattice (a = 2.881 Å), and is 6.2 Å thick, with its lowest 50% of atoms held and Al and Ni outermost. In rev-vdW-DF2 it had the lowest surface energy of 8 endings of 5 low-index faces that aren't polar, each in its smallest cell, at chemical potentials midway between those of the film's equilibria with its two neighbouring solids.", "dft": "Plane-wave PAW DFT in our DFT code. Each adsorbed fragment and each step was calculated alone on a slab about 11 to 14 Å wide. Learned potentials proposed poses and paths, and rev-vdW-DF2 gave the structures and the adsorbates' harmonic vibrations. r²SCAN+rVV10, optB88-vdW and RPBE are single points on those. optB88-vdW is close kin to rev-vdW-DF2, so their agreement shows little. RPBE has no dispersion, and can leave a molecule unbound on those structures, which acts as a false barrier to its landing, so its kinetics means little for bulky precursors.", "network": "The steps were listed by rule: the loss of each ligand, the scissions of small fragments, chosen transfers of H and of ligands, and the ways to volatile products. A step outside that list may be faster. A metal complex or silane that any of our cycles doses is taken only in the pose in which it lands, even where a step makes it on the face. Some have a form that is lower by 0.2 to about 2 eV, so such a step can be far too slow. A larger ligand breaks down only by the one or two routes that a rough search with the learned potential PET-MAD found easiest, and takes H in one order. That choice matters: for one Ru precursor, adding other cycles' carbon fragments cut the growth 7 to 600 times, and the precursor's own deposition thousands of times. The co-reactant by itself runs on all this cycle's steps, which depend on the precursor's ligands, so its own deposit, and whether growth counts as self-limited, can differ greatly between cycles on one face.", "rates": "Harmonic transition-state theory, on the adsorbates' own modes less a saddle's lowest, with those under 50 cm⁻¹ raised to that, and ideal gases with their full entropy. There's no tunnelling, and equivalent paths count once. Diffusion and a molecule's landing in its adsorbed state are assumed to have no barrier. An atom joins or leaves a solid, with no barrier, as a bare adatom. On a flat face a lone one usually lies well above the solid, so the last ligand may leave more easily at a real step or island. A metal atom can also do so with one of the face's O, as at a kink, and in a further run with one halogen. Either can give etching, which may or may not be real. Where DFT's layers of a compound film's own elements, or of Al or Zn, gather into islands, atoms also pass straight between those and the solids, which can speed etching as well as growth, though a step's values are a lone adatom's. Other atoms first have to leave theirs.", "simulation": "Our own mean-field rate equations, with 15 sites a nm² and nothing fitted to measurements, ran from the clean face for up to 100 cycles. Residues can go on building up for thousands, so even a growth that isn't marked as still changing may later fall, or stop. By-products never return, one with a metal, Si or B but no C or H leaves no faster than its vapour pressure in that functional allows (where it isn't also a reactant, and the calculated solids and 100 Pa of O2 can make it up; RPBE's is often many powers of ten above the others', and can give false etching), and the face keeps its structure. In a cycle, residues stay on top and block the face, and a solid that their chemical potentials favour is only noted. The precursor was also run by itself, on the steps that all its cycles on this face share, and once more with its metal's carbides, nitrides, oxides and phosphides free to grow and one atomic layer of the film within reach. Any carbon of its own can also become graphite, with no barrier, in a third such run, and in no other. In those three its own O, and its N except on a nitride, are crowded as its other fragments are. No other solid has a surface of its own, so the model can miss the growth of an oxide that ends a real window. The cycles ended sooner only where they repeated exactly, or were very slow to integrate. Any others are marked as still changing if their deposit varied by over 5% plus 0.005 atoms a nm² in the last 30, unless they swing. A swing's mean can depend on the time steps. The metal and each calculated compound of the film's two elements can grow, with no barrier to nucleation or to mixing, though a bare metal atom reaches a compound only through its pure solid, and one atomic layer of the earlier film can react in each cycle, or in the whole of a reactant's run by itself. Many windows rest on that depth. Bare foreign adatoms that are under 1e-20 a site name no solid, unless the face also holds islands of them, or bare carbon chains.", "crowding": "A fragment's binding weakens as in DFT's layers of it, or of one with the same two or more atoms other than H, and steeply beyond the densest, which a small cell can make too sharp for a large ligand. Any other, and NH3, is raised by the layer's spreading pressure times its van der Waals footprint, and if it's volatile by at most its binding. Any attraction in DFT's layers is left out, unless single atoms gather into islands. A gas with a calculated vapour pressure counts as volatile above 1e-4 Pa, a sharp switch that can itself start or stop the growth. Only this cycle's own layers lend their curves, so another cycle on this face may crowd the same fragment differently. A molecule that may lie on top of the layer takes almost no room, so one that evaporates slowly can pile up past a layer. A metal complex's saddle is raised as its reactants are, and any other by the mean of its two sides. There are no hydrogen bonds between unlike species, so NH3 and H2O are hindered too much. In 5678 of our rev-vdW-DF2 calculations of a fragment or a saddle in a layer of another, made after this rule was chosen, the mean rise was 0.52 eV, and 0.80 eV by this rule, whose mean error was 0.50 eV (77% of the rises' mean size). 40% of those layers were of O, CO, Cl or F, and 75% on pure metals. A full layer can jam, since a step's products need their whole size in it, which can give a false lack of growth. Growth can be very sensitive to those sizes: making one residue 7% smaller cut one cycle's a hundredfold, and giving fragments that differ only in H their own sizes, in place of one, moved some onsets by over 200 K, in several functionals alike. The model also assumes that H crowds only H, that bare metal atoms crowd only each other, that a co-reactant's own O, N, halogen, Si, B, Al or Zn species crowd only each other (but for O beside a halide or oxide precursor), and that all the rest crowd each other. In DFT's layers those groups do crowd each other. The assumption stands in for a real layer's defects and for reactions on top of it, so the groups' amounts can add up to more than a real face holds. One further run has a single group. Where a layer was calculated in two cells, and its lone fragment binds more strongly in the wider one than in the narrower, that gain is left out, as is any smaller repulsion."}, "checks_against_measurements": ["This model missed our pass mark against published processes (70% of each outcome right, and temperatures within 50 K, better than guessing their median and 75% in order). So did an earlier version, whose cases guided its changes. It ran at its own doses, on flat faces, and is fitted to no case, but wasn't built blind to any. Growth counted, self-limited or not, at any temperature that the paper tried, unless one foreign solid stayed favoured. The figures are rev-vdW-DF2's. Its new cases are too few for a pass. Of 6 processes that grew the metal, it grew it in 3, but all of those are just old cases with one more dose. In 6 that grew an oxide or a nitride, it grew no metal, but nothing else either. For 7 precursors, its temperatures of decomposition were a mean 219 K from the published ones (42% of the absolute temperature; +162 K with its sign), or 120 K (23%; +40 K) if their carbon can become graphite, against 85 K for guessing their median. Many of the published ones are only upper bounds, and one is disputed. On the old cases, which are no test of the changes, it grew the metal in 19 of the 24 that did (RPBE in 4, and rev-vdW-DF2 in 2 if every adsorbate crowds every other), and wrongly in 3 of the 11 that didn't. It was off by 78 K (16%; +58 K) in 18 lowest reported temperatures of growth, against 47 K for guessing, and by 267 K (50%; +255 K) in 8 of decomposition, or 126 K (24%; +37 K) with graphite, against 86 K. Temperatures outside 50 to 650 °C count as those ends, and without graphite 9 of the 15 precursors didn't decompose below 650 °C. Most of the processes that grew the metal burn the ligands of Ru, Rh or Ir, and none confirms the model's growth from a chloride, or of a silicide or an aluminide.", "Against the tabulated enthalpies of 26 whole reactions of 12 precursors (halides, carbonyls and RuO₄), for each molecule of precursor, the mean absolute error was 1.57 eV (47% of the mean size) in rev-vdW-DF2, 1.59 (47%) in r²SCAN+rVV10, 1.94 (57%) in optB88-vdW and 1.76 (52%) in RPBE. Every one was too far uphill in every method, so the methods' spread doesn't show this error. VASP repeated three of them in all but RPBE, and was a further 0.05 to 0.36 eV uphill (2% to 13% of the error). In rev-vdW-DF2, 93 differences between them of over 0.3 eV (5.1 on average) were 15% off, and 95% had the right sign. So rev-vdW-DF2 missed our pass mark (0.5 eV and 15%). For 3 that burn two precursors' ligands, the mean absolute error was 5.53 eV (8.9% of the mean size) in rev-vdW-DF2, 4.46 (7.1%) in r²SCAN+rVV10, 5.67 (9.1%) in optB88-vdW and 4.88 (7.8%) in RPBE. So rev-vdW-DF2 missed our pass mark (the same).", "Against 15 barriers of small molecules on Ru, Rh, Ir and NiAl, derived from measurements (three are those of functionals that match molecular beams, one of them RPBE), the mean absolute error was 0.41 eV (46% of the mean size) in rev-vdW-DF2, 0.50 (55%) in r²SCAN+rVV10, 0.35 (39%) in optB88-vdW and 0.16 (18%) in RPBE. On average rev-vdW-DF2 put the 7 from the gas 0.56 eV (77%) too low, the 5 splittings on the surface 0.29 eV (31%) too low and the 3 recombinations 0.28 eV (22%) too high. In rev-vdW-DF2, 29 differences between them of over 0.2 eV (0.87 on average) were 58% off, and 86% had the right sign. So rev-vdW-DF2 missed our pass mark (0.2 eV and 25%, with differences under 50% off and 85% right in sign). RPBE met it. Trends between faces are barely tested. No measured case had a halogen, a precursor or a large ligand, or was on Mo or a silicide.", "Against 9 binding energies of H, O and small molecules on Ru, Rh and Ir, derived from measurements, the mean absolute error was 0.33 eV (29% of the mean size) in rev-vdW-DF2, 0.49 (43%) in r²SCAN+rVV10, 0.33 (29%) in optB88-vdW and 0.29 (25%) in RPBE. In rev-vdW-DF2, all of them were too strong. RPBE's error is mostly that of NH₃ and two alkanes, which it binds too weakly or not at all. In rev-vdW-DF2, 7 differences between them of over 0.2 eV (0.61 on average) were 25% off, and 100% had the right sign. So rev-vdW-DF2 missed our pass mark (0.2 eV and 25%, with differences under 50% off and 85% right in sign). Trends between faces are barely tested. No measured case had a halogen, a precursor or a large ligand, or was on Mo or a compound."], "this_network": {"fragments": 88, "steps": {"with a saddle": 128}, "layers": 15}, "how_steps_are_given": "Each functional's list is the reaction energy and the barrier (electronic, in eV), and log10 of the rate constant per second at 200, 300 and 400 °C. All are for the bare face, and count from reactants that lie apart, so crowding changes them. A rate is the constant times each reactant's coverage, and a landing's is for one site at its dose's pressure. The bonds and the prefactor are rev-vdW-DF2's, and the prefactor goes with the electronic barrier at 300 °C. The lists of fastest steps rank only scissions, chosen transfers and desorption, and not additions or most other reverse steps, which may be faster.", "cycle": {"simulation": "rev-vdW-DF2's at 225 °C", "outcome": "self-limited growth, with solid AlN favoured", "its last cycle's balance for each Ni atom, to two figures, without traces but with side reactions, which an endless supply of gas can make huge": "Ni(iPr-amd)2(g) + 3 Al(CH3)3(g) → 0.17 Ni2Al3(s) + 0.1 Ni3Al4(s) + 0.34 NiAl(s) + 0.79 Al(iPr-amd)(CH3)2(g) + 0.14 AlH2(iPr-amd)(g) + 0.76 AlH(CH3)2(g) + 0.06 HiPr-amd(g) + 1.1 CH3CHCH2(g) + 1.6 CH3CCH(g) + CH3CN(g) + 0.65 C2H4(g) + 0.15 CH2NH(g) + 0.53 C2H2(g) + 0.73 HCN(g) + 5.4 H2(g) + 0.21 CH4(g) + 0.1 NH3(g)", "route": "One closed route along that cycle's net flows, for one unit of Ni2Al3. Others run beside it, so its net reaction needn't be the balance. On balance this route takes up no H2.", "net": {"reaction": "2 Ni(iPr-amd)2(g) + 5 Al(CH3)3(g) → Ni2Al3(s) + 2 Al(iPr-amd)(CH3)2(g) + 2 CH3CHCH2(g) + 2 CH3CCH(g) + 2 CH3CN(g) + 2 CH2NH(g) + 4 C2H2(g) + 23/2 H2(g) + CH4(g)", "electronic energy, and free energy at 200, 300 and 400 °C with each gas at 1 bar, in eV": {"rev-vdW-DF2": [15.17, 0.06, -2.5, -5.07], "r²SCAN+rVV10": [17.2, 2.09, -0.47, -3.04], "optB88-vdW": [15.16, 0.06, -2.5, -5.08], "RPBE": [12.68, -2.43, -4.99, -7.56]}, "agreement": "The functionals agree on the sign at 300 °C, where they differ by up to 4.52 eV, or 173% of its mean size.", "by_other_methods": {"about": "Enthalpy at 298 K, partly from measurement. The gases and the solid's free atoms are in each method, in Gaussians, with rev-vdW-DF2's vibrations. The atoms condense by their elements' measured enthalpies of sublimation (CRC Handbook, 2000), and a compound forms from its elements in rev-vdW-DF2. It has no spin–orbit coupling, whose lowering of a heavy atom would put deposition further downhill. No rate or simulation uses it. Against the tabulated enthalpies of 12 reductions of gaseous halides and oxides by H₂, the mean absolute error was 0.46 eV (20% of the mean size) in ωB97M-V, 0.55 (23%) in ωB97M(2) and 0.35 (15%) in CCSD(T). So ωB97M-V missed our pass mark (0.5 eV and 15%). On the 26 reactions by which the slabs' methods were checked, the mean absolute error was 0.72 eV (21% of the mean size) in ωB97M-V, 0.85 (25%) in ωB97M(2) and 0.32 (9.4%) in CCSD(T). On the 3 that burn ligands, the mean absolute error was 1.68 eV (2.7% of the mean size) in ωB97M-V, 1.68 (2.7%) in ωB97M(2) and 0.32 (2.1%) in CCSD(T) (on the 1 that gave a value). No scored case had Rh or Ir. The double hybrid ωB97M(2) can break down on Ni and Co complexes: it gives 4.0 eV for Ni(CO)4 → Ni + 4 CO, over twice CCSD(T)'s 1.9. No scored case had Co.", "enthalpy_at_25_°C_eV": {"ωB97M-V": 13.09, "ωB97M(2)": 13.26}}}, "doses": [{"dose": "Ni(iPr-amd)2", "sum": "2 Ni(iPr-amd)2(g) + 4 Al(CH3)* → 2 NiAl(s) + 2 Al(iPr-amd)(CH3)2(g) + 2 CH3CHCH2(g) + 2 CH3C(C)N* + 2 CH3CN(g) + 5 H2(g)", "steps": [{"step": "Ni(iPr-amd)2(g) → Ni(iPr-amd)2*", "times": "2", "rev-vdW-DF2": [-2.07, 0.0, 3.6, 3.6, 3.6], "r²SCAN+rVV10": [-2.23, 0.0, 3.6, 3.6, 3.6], "optB88-vdW": [-2.36, 0.0, 3.6, 3.6, 3.6], "RPBE": [1.0, 1.0, -15.9, -13.9, -12.5]}, {"step": "Ni(iPr-amd)2* → Ni(iPr-amd)* + iPr-amd*", "times": "2", "rev-vdW-DF2": [-1.42, 0.21, 10.8, 11.2, 11.4], "r²SCAN+rVV10": [-1.31, 0.03, 12.6, 12.7, 12.7], "optB88-vdW": [-1.35, 0.19, 11.0, 11.3, 11.6], "RPBE": [-1.85, 0.27, 10.1, 10.6, 10.9], "bonds_at_the_saddle": "Ni–N 2.82 Å", "log10_prefactor": 13.0}, {"step": "Ni(iPr-amd)* → Ni(CH3CH(CH2)NC(CH3)NCH(CH3)CH3)* + H*", "times": "2", "rev-vdW-DF2": [0.47, 0.75, 6.1, 7.3, 8.1], "r²SCAN+rVV10": [0.25, 0.74, 6.3, 7.4, 8.2], "optB88-vdW": [0.59, 0.84, 5.1, 6.5, 7.4], "RPBE": [0.84, 0.85, 4.8, 6.1, 7.1], "bonds_at_the_saddle": "C–H 1.58 Å", "log10_prefactor": 13.9}, {"step": "Ni(CH3CH(CH2)NC(CH3)NCH(CH3)CH3)* → Ni* + CH3CH(CH2)NC(CH3)NCH(CH3)CH3*", "times": "2", "rev-vdW-DF2": [0.2, 0.42, 7.8, 8.6, 9.2], "r²SCAN+rVV10": [0.56, 6.3, 7.4, 8.1], "optB88-vdW": [0.17, 0.42, 7.9, 8.7, 9.2], "RPBE": [0.71, 4.8, 6.1, 7.1], "bonds_at_the_saddle": "Ni–N 3.12 Å", "log10_prefactor": 12.3}, {"step": "CH3CH(CH2)NC(CH3)NCH(CH3)CH3* → CH3CH(CH3)NC(CH3)N* + CH3CHCH2*", "times": "2", "rev-vdW-DF2": [-0.24, 0.75, 5.7, 7.1, 8.1], "r²SCAN+rVV10": [-0.3, 0.79, 5.4, 6.8, 7.8], "optB88-vdW": [-0.23, 0.71, 6.2, 7.5, 8.4], "RPBE": [-0.33, 0.94, 3.7, 5.4, 6.7], "bonds_at_the_saddle": "C–N 2.11 Å", "log10_prefactor": 13.7}, {"step": "CH3CH(CH3)NC(CH3)N* → CH3C(CH3)NC(CH3)N* + H*", "times": "2", "rev-vdW-DF2": [0.64, 1.01, 3.4, 5.0, 6.1], "r²SCAN+rVV10": [0.52, 0.98, 3.7, 5.2, 6.3], "optB88-vdW": [0.76, 1.11, 2.3, 4.1, 5.3], "RPBE": [0.81, 1.31, 0.2, 2.3, 3.8], "bonds_at_the_saddle": "C–H 1.79 Å", "log10_prefactor": 13.8}, {"step": "CH3C(CH3)NC(CH3)N* → CH3C(CH2)NC(CH3)N* + H*", "times": "2", "rev-vdW-DF2": [0.08, 0.69, 7.2, 8.2, 8.9], "r²SCAN+rVV10": [0.06, 0.74, 6.7, 7.8, 8.6], "optB88-vdW": [0.04, 0.7, 7.1, 8.1, 8.8], "RPBE": [0.03, 0.84, 5.6, 6.9, 7.8], "bonds_at_the_saddle": "C–H 1.69 Å", "log10_prefactor": 14.3}, {"step": "CH3C(CH2)NC(CH3)N* → CH3C(CH)NC(CH3)N* + H*", "times": "2", "rev-vdW-DF2": [-0.01, 0.68, 5.9, 6.9, 7.7], "r²SCAN+rVV10": [-0.24, 0.53, 7.5, 8.2, 8.8], "optB88-vdW": [0.13, 0.84, 4.2, 5.5, 6.4], "RPBE": [0.38, 1.07, 1.7, 3.5, 4.7], "bonds_at_the_saddle": "C–H 1.62 Å", "log10_prefactor": 12.9}, {"step": "CH3C(CH)NC(CH3)N* → CH3C(CH)N* + CH3CN*", "times": "2", "rev-vdW-DF2": [1.36, -0.4, 2.0, 3.7], "r²SCAN+rVV10": [0.19, 1.37, -0.5, 2.0, 3.7], "optB88-vdW": [0.35, 1.34, -0.1, 2.2, 3.9], "RPBE": [0.39, 1.5, -1.8, 0.8, 2.7], "bonds_at_the_saddle": "N–C 2.05 Å", "log10_prefactor": 14.0}, {"step": "CH3C(CH)N* → CH3C(C)N* + H*", "times": "2", "rev-vdW-DF2": [0.48, 1.0, 3.7, 5.3, 6.5], "r²SCAN+rVV10": [0.42, 1.0, 3.6, 5.3, 6.5], "optB88-vdW": [0.52, 1.05, 3.2, 4.9, 6.1], "RPBE": [0.57, 1.1, 2.6, 4.4, 5.7], "bonds_at_the_saddle": "C–H 1.69 Å", "log10_prefactor": 14.1}, {"step": "CH3CHCH2* → CH3CHCH2(g)", "times": "2", "rev-vdW-DF2": [0.42, 0.42, 13.0, 13.1, 13.1], "r²SCAN+rVV10": [0.55, 0.55, 11.7, 12.5, 13.1], "optB88-vdW": [0.38, 0.38, 13.0, 13.1, 13.1], "RPBE": [-0.35, 0.0, 13.0, 13.1, 13.1], "log10_prefactor": 16.7}, {"step": "CH3CN* → CH3CN(g)", "times": "2", "rev-vdW-DF2": [1.11, 1.11, 5.4, 7.4, 8.7], "r²SCAN+rVV10": [1.38, 1.38, 2.6, 5.0, 6.7], "optB88-vdW": [1.07, 1.07, 5.9, 7.8, 9.1], "RPBE": [0.13, 0.13, 13.0, 13.1, 13.1], "log10_prefactor": 17.2}, {"step": "Al(CH3)* → Al* + CH3*", "times": "2", "rev-vdW-DF2": [1.26, 1.47, -3.4, -0.7, 1.2], "r²SCAN+rVV10": [1.33, 1.69, -5.6, -2.5, -0.4], "optB88-vdW": [1.33, 1.47, -3.3, -0.6, 1.3], "RPBE": [1.63, 1.81, -6.9, -3.6, -1.3], "bonds_at_the_saddle": "Al–C 3.02 Å", "log10_prefactor": 12.3}, {"step": "Al(CH3)* + CH3* → Al(CH3)2*", "times": "2", "rev-vdW-DF2": [-0.25, 0.17, 10.7, 11.1, 11.3], "r²SCAN+rVV10": [-0.08, 0.28, 9.6, 10.1, 10.5], "optB88-vdW": [-0.37, 0.09, 11.6, 11.8, 11.9], "RPBE": [-0.39, 0.17, 10.7, 11.0, 11.3], "bonds_at_the_saddle": "Al–C 3.01 Å", "log10_prefactor": 12.5}, {"step": "Al(CH3)2* + iPr-amd* → Al(iPr-amd)(CH3)2*", "times": "2", "rev-vdW-DF2": [0.24, 7.0, 7.6, 8.1], "r²SCAN+rVV10": [0.37, 0.41, 6.2, 7.0, 7.5], "optB88-vdW": [0.11, 0.26, 7.8, 8.3, 8.6], "RPBE": [-0.45, 0.58, 4.4, 5.5, 6.3], "bonds_at_the_saddle": "Al–N 2.84 Å", "log10_prefactor": 10.6}, {"step": "Al(iPr-amd)(CH3)2* → Al(iPr-amd)(CH3)2(g)", "times": "2", "rev-vdW-DF2": [0.82, 0.82, 9.9, 11.3, 12.2], "r²SCAN+rVV10": [0.87, 0.87, 9.4, 10.9, 11.9], "optB88-vdW": [1.03, 1.03, 7.7, 9.5, 10.7], "RPBE": [-0.44, 0.0, 13.0, 13.1, 13.1], "log10_prefactor": 18.5}, {"step": "2 H* → H2*", "times": "5", "note": "Its top is the highest of several saddles.", "rev-vdW-DF2": [0.57, 0.78, 5.4, 6.9, 7.9], "r²SCAN+rVV10": [0.86, 0.87, 4.4, 6.1, 7.3], "optB88-vdW": [0.44, 0.78, 5.5, 7.0, 8.0], "RPBE": [0.36, 0.74, 5.8, 7.3, 8.3], "bonds_at_the_saddle": "H–H 1.26 Å", "log10_prefactor": 13.8}, {"step": "H2* → H2(g)", "times": "5", "rev-vdW-DF2": [0.04, 0.04, 11.8, 11.7, 11.6], "r²SCAN+rVV10": [0.04, 0.04, 11.8, 11.7, 11.6], "optB88-vdW": [0.05, 0.05, 11.6, 11.6, 11.5], "RPBE": [-0.01, 0.0, 12.3, 12.1, 11.9], "log10_prefactor": 12.0}, {"step": "Ni* → Ni(s)", "times": "2", "reaction_energy_eV": {"rev-vdW-DF2": -0.96, "r²SCAN+rVV10": -1.2, "optB88-vdW": -0.92, "RPBE": -0.87}}, {"step": "1/3 Ni(s) + Al* → 1/3 NiAl3(s)", "times": "6", "reaction_energy_eV": {"rev-vdW-DF2": -0.74, "r²SCAN+rVV10": -0.82, "optB88-vdW": -0.7, "RPBE": -0.86}}, {"step": "1/2 NiAl3(s) → 1/2 NiAl(s) + Al*", "times": "4", "reaction_energy_eV": {"rev-vdW-DF2": 0.36, "r²SCAN+rVV10": 0.42, "optB88-vdW": 0.33, "RPBE": 0.49}}]}, {"dose": "Al(CH3)3", "sum": "5 Al(CH3)3(g) + 2 NH* → 5 Al(CH3)* + 2 CH2NH(g) + 4 C2H2(g) + 9 H2(g)", "steps": [{"step": "Al(CH3)3(g) → Al(CH3)3*", "times": "5", "rev-vdW-DF2": [-0.91, 0.0, 5.0, 4.9, 4.9], "r²SCAN+rVV10": [-1.08, 0.0, 5.0, 4.9, 4.9], "optB88-vdW": [-0.93, 0.0, 5.0, 4.9, 4.9], "RPBE": [0.05, 0.05, -0.9, -0.6, -0.3]}, {"step": "Al(CH3)3* → Al(CH3)2* + CH3*", "times": "5", "rev-vdW-DF2": [-0.11, 0.13, 11.9, 12.1, 12.2], "r²SCAN+rVV10": [-0.26, 0.06, 12.5, 12.6, 12.7], "optB88-vdW": [0.0, 0.21, 11.0, 11.4, 11.6], "RPBE": [-0.08, 0.19, 11.2, 11.6, 11.8], "bonds_at_the_saddle": "Al–C 2.90 Å", "log10_prefactor": 13.2}, {"step": "Al(CH3)2* → Al(CH3)* + CH3*", "times": "5", "rev-vdW-DF2": [0.25, 0.42, 7.2, 8.0, 8.5], "r²SCAN+rVV10": [0.08, 0.36, 7.8, 8.5, 8.9], "optB88-vdW": [0.37, 0.45, 6.8, 7.7, 8.2], "RPBE": [0.39, 0.56, 5.7, 6.7, 7.4], "bonds_at_the_saddle": "Al–C 3.01 Å", "log10_prefactor": 11.7}, {"step": "CH3* → CH2* + H*", "times": "10", "rev-vdW-DF2": [0.4, 0.87, 5.1, 6.5, 7.5], "r²SCAN+rVV10": [0.36, 0.89, 5.0, 6.4, 7.5], "optB88-vdW": [0.43, 0.92, 4.6, 6.1, 7.2], "RPBE": [0.53, 0.96, 4.2, 5.8, 6.9], "bonds_at_the_saddle": "C–H 1.88 Å", "log10_prefactor": 14.2}, {"step": "CH2* → CH* + H*", "times": "10", "rev-vdW-DF2": [-0.35, 0.29, 10.6, 11.1, 11.4], "r²SCAN+rVV10": [-0.42, 0.27, 10.8, 11.2, 11.5], "optB88-vdW": [-0.31, 10.1, 10.6, 11.0], "RPBE": [-0.32, 0.3, 10.5, 11.0, 11.3], "bonds_at_the_saddle": "C–H 1.61 Å", "log10_prefactor": 13.6}, {"step": "2 CH* → C2H2*", "times": "4", "rev-vdW-DF2": [-0.52, 0.97, 2.6, 4.4, 5.7], "r²SCAN+rVV10": [-0.52, 1.05, 1.7, 3.7, 5.1], "optB88-vdW": [-0.5, 0.96, 2.7, 4.5, 5.8], "RPBE": [-0.55, 0.98, 2.5, 4.3, 5.6], "bonds_at_the_saddle": "C–C 2.20 Å", "log10_prefactor": 13.0}, {"step": "C2H2* → C2H2(g)", "times": "4", "rev-vdW-DF2": [2.15, 2.15, -5.3, -1.4, 1.3], "r²SCAN+rVV10": [2.46, 2.46, -8.5, -4.1, -1.0], "optB88-vdW": [2.06, 2.06, -4.3, -0.6, 2.0], "RPBE": [1.46, 1.46, 2.0, 4.6, 6.5], "log10_prefactor": 17.5}, {"step": "CH* + NH* → CHNH*", "times": "2", "rev-vdW-DF2": [0.35, 1.23, -0.1, 2.2, 3.8], "r²SCAN+rVV10": [0.37, 1.29, -0.8, 1.6, 3.3], "optB88-vdW": [0.45, 1.31, -1.0, 1.5, 3.2], "RPBE": [0.32, 1.24, -0.3, 2.0, 3.7], "bonds_at_the_saddle": "C–N 1.84 Å", "log10_prefactor": 13.0}, {"step": "CHNH* + H* → CH2NH*", "times": "2", "rev-vdW-DF2": [0.06, 0.52, 7.3, 8.3, 9.0], "r²SCAN+rVV10": [0.24, 0.58, 6.6, 7.8, 8.6], "optB88-vdW": [-0.09, 0.51, 7.3, 8.3, 9.0], "RPBE": [-0.05, 0.53, 7.1, 8.2, 8.9], "bonds_at_the_saddle": "C–H 1.64 Å", "log10_prefactor": 12.8}, {"step": "CH2NH* → CH2NH(g)", "times": "2", "rev-vdW-DF2": [1.18, 1.18, 6.0, 8.0, 9.4], "r²SCAN+rVV10": [1.38, 1.38, 3.9, 6.3, 8.0], "optB88-vdW": [1.22, 1.22, 5.6, 7.7, 9.2], "RPBE": [0.37, 0.37, 13.0, 13.1, 13.1], "log10_prefactor": 18.4}, {"step": "2 H* → H2*", "times": "9", "values": "as above"}, {"step": "H2* → H2(g)", "times": "9", "values": "as above"}]}, {"dose": "H2", "sum": "2 NiAl(s) + Al(CH3)* + 2 CH3C(C)N* + 5/2 H2(g) → Ni2Al3(s) + 2 CH3CCH(g) + CH4(g) + 2 NH*", "steps": [{"step": "CH3C(C)N* → CH3CC* + N*", "times": "2", "rev-vdW-DF2": [0.04, 1.23, 1.0, 3.3, 4.9], "r²SCAN+rVV10": [-0.06, 1.27, 0.6, 2.9, 4.6], "optB88-vdW": [0.0, 1.18, 1.7, 3.8, 5.3], "RPBE": [0.15, 1.2, 1.4, 3.6, 5.2], "bonds_at_the_saddle": "C–N 2.08 Å", "log10_prefactor": 14.1}, {"step": "H2(g) → H2*", "times": "5/2", "rev-vdW-DF2": [-0.04, 0.0, 5.8, 5.7, 5.7], "r²SCAN+rVV10": [-0.04, 0.0, 5.8, 5.7, 5.7], "optB88-vdW": [-0.05, 0.0, 5.8, 5.7, 5.7], "RPBE": [0.01, 0.01, 5.8, 5.7, 5.7]}, {"step": "H2* → 2 H*", "times": "5/2", "note": "Its top is the highest of several saddles.", "rev-vdW-DF2": [-0.57, 0.21, 8.8, 9.0, 9.2], "r²SCAN+rVV10": [-0.86, 0.01, 10.9, 10.8, 10.7], "optB88-vdW": [-0.44, 0.33, 7.5, 8.0, 8.3], "RPBE": [-0.36, 0.38, 6.9, 7.5, 7.9], "bonds_at_the_saddle": "H–H 1.26 Å", "log10_prefactor": 10.9}, {"step": "CH3CC* + H* → CH3CCH*", "times": "2", "rev-vdW-DF2": [-0.39, 0.94, 3.6, 5.4, 6.7], "r²SCAN+rVV10": [-0.33, 0.98, 3.2, 5.1, 6.4], "optB88-vdW": [-0.42, 1.0, 3.0, 4.9, 6.2], "RPBE": [-0.5, 0.85, 4.6, 6.2, 7.3], "bonds_at_the_saddle": "C–H 1.58 Å", "log10_prefactor": 13.7}, {"step": "CH3CCH* → CH3CCH(g)", "times": "2", "rev-vdW-DF2": [2.01, 2.01, -3.4, 0.2, 2.7], "r²SCAN+rVV10": [2.29, 2.29, -6.5, -2.4, 0.5], "optB88-vdW": [1.94, 1.94, -2.7, 0.8, 3.2], "RPBE": [1.13, 1.13, 5.8, 7.8, 9.2], "log10_prefactor": 17.8}, {"step": "Al(CH3)* + H* → AlH(CH3)*", "rev-vdW-DF2": [0.13, 0.21, 11.1, 11.5, 11.8], "r²SCAN+rVV10": [0.17, 0.25, 10.7, 11.2, 11.5], "optB88-vdW": [0.09, 0.2, 11.2, 11.6, 11.9], "RPBE": [0.11, 0.21, 11.1, 11.5, 11.8], "bonds_at_the_saddle": "Al–H 2.51 Å", "log10_prefactor": 13.3}, {"step": "AlH(CH3)* → AlH* + CH3*", "rev-vdW-DF2": [0.83, 1.0, 1.5, 3.3, 4.5], "r²SCAN+rVV10": [0.81, 1.09, 0.5, 2.4, 3.8], "optB88-vdW": [0.87, 0.96, 1.8, 3.6, 4.8], "RPBE": [1.09, 1.24, -1.1, 1.2, 2.8], "bonds_at_the_saddle": "Al–C 2.99 Å", "log10_prefactor": 12.0}, {"step": "AlH* → Al* + H*", "rev-vdW-DF2": [0.31, 0.59, 7.1, 8.2, 8.9], "r²SCAN+rVV10": [0.68, 6.2, 7.4, 8.2], "optB88-vdW": [0.37, 0.63, 6.7, 7.8, 8.6], "RPBE": [0.43, 0.7, 5.9, 7.2, 8.1], "bonds_at_the_saddle": "Al–H 2.43 Å", "log10_prefactor": 13.3}, {"step": "2 NiAl(s) + Al* → Ni2Al3(s)", "reaction_energy_eV": {"rev-vdW-DF2": -0.68, "r²SCAN+rVV10": -0.75, "optB88-vdW": -0.73, "RPBE": -0.77}}, {"step": "CH3* + H* → CH4*", "rev-vdW-DF2": [-0.58, 0.78, 5.3, 6.8, 7.9], "r²SCAN+rVV10": [-0.33, 0.97, 3.2, 5.1, 6.5], "optB88-vdW": [-0.72, 0.74, 5.7, 7.1, 8.2], "RPBE": [-1.03, 0.64, 6.8, 8.1, 9.0], "bonds_at_the_saddle": "C–H 1.61 Å", "log10_prefactor": 13.7}, {"step": "CH4* → CH4(g)", "rev-vdW-DF2": [0.11, 0.11, 11.7, 11.7, 11.7], "r²SCAN+rVV10": [0.12, 0.12, 11.6, 11.6, 11.6], "optB88-vdW": [0.15, 0.15, 11.3, 11.4, 11.4], "RPBE": [-0.05, 0.0, 13.0, 13.1, 12.9], "log10_prefactor": 12.7}, {"step": "H* + N* → NH*", "times": "2", "rev-vdW-DF2": [-0.43, 1.31, -0.5, 1.9, 3.6], "r²SCAN+rVV10": [1.45, -1.9, 0.7, 2.6], "optB88-vdW": [-0.49, 1.34, -0.8, 1.7, 3.4], "RPBE": [-0.57, 1.26, 0.0, 2.4, 4.0], "bonds_at_the_saddle": "N–H 1.53 Å", "log10_prefactor": 13.5}]}]}, "competing_reactions": {"fastest_steps_of_each_reactant_and_ligand": {"Ni(iPr-amd)2*": [{"step": "Ni(iPr-amd)2* → Ni(iPr-amd)* + iPr-amd*", "values": "as above"}, {"step": "Ni(iPr-amd)2* + H* → Ni(iPr-amd)* + HiPr-amd*", "note": "Its top is the highest of several saddles.", "rev-vdW-DF2": [-1.22, 0.49, 7.6, 8.6, 9.2], "r²SCAN+rVV10": [-0.97, 0.64, 6.1, 7.3, 8.1], "optB88-vdW": [-1.18, 0.55, 7.0, 8.1, 8.8], "RPBE": [-2.15, 0.6, 6.5, 7.6, 8.4], "bonds_at_the_saddle": "Ni–N 1.99 Å, N–H 1.46 Å", "log10_prefactor": 12.9}, {"step": "Ni(iPr-amd)2* → Ni(CH3CH(CH2)NC(CH3)NCH(CH3)CH3)(iPr-amd)* + H*", "rev-vdW-DF2": [-0.84, 0.97, 3.9, 5.5, 6.6], "r²SCAN+rVV10": [-0.94, 0.77, 6.1, 7.2, 8.1], "optB88-vdW": [-0.71, 1.09, 2.6, 4.4, 5.7], "RPBE": [-0.17, 1.24, 1.0, 3.1, 4.5], "bonds_at_the_saddle": "C–H 1.60 Å", "log10_prefactor": 14.0}, {"step": "Ni(iPr-amd)2* → Ni(iPr-amd)2(g)", "rev-vdW-DF2": [2.07, 2.07, -0.2, 3.6, 6.2], "r²SCAN+rVV10": [2.23, 2.23, -1.9, 2.2, 5.0], "optB88-vdW": [2.36, 2.36, -3.3, 1.0, 4.0], "RPBE": [-1.0, 0.0, 13.0, 13.1, 13.1], "log10_prefactor": 21.8}], "Al(CH3)3*": [{"step": "Al(CH3)3* → Al(CH3)2* + CH3*", "values": "as above"}, {"step": "Al(CH3)3* → Al(CH3)3(g)", "rev-vdW-DF2": [0.91, 0.91, 8.6, 10.2, 11.2], "r²SCAN+rVV10": [1.08, 1.08, 6.8, 8.6, 9.9], "optB88-vdW": [0.93, 0.93, 8.4, 10.0, 11.0], "RPBE": [-0.05, 0.0, 13.0, 13.1, 13.1], "log10_prefactor": 18.2}], "H2*": [{"step": "H2* → H2(g)", "values": "as above"}, {"step": "H2* → 2 H*", "values": "as above"}], "iPr-amd*": [{"step": "iPr-amd* → CH3CH(CH2)NC(CH3)NCH(CH3)CH3* + H*", "rev-vdW-DF2": [0.41, 1.2, 1.0, 3.0, 4.4], "r²SCAN+rVV10": [0.22, 1.14, 1.6, 3.5, 4.8], "optB88-vdW": [0.5, 1.31, -0.2, 2.0, 3.6], "RPBE": [0.64, 1.38, -1.1, 1.3, 3.0], "bonds_at_the_saddle": "C–H 1.56 Å", "log10_prefactor": 13.5}, {"step": "iPr-amd* → CH3CH(CH3)NC(CH3)NC(CH3)CH3* + H*", "rev-vdW-DF2": [0.5, 1.2, 1.0, 2.9, 4.3], "r²SCAN+rVV10": [0.32, 1.16, 1.5, 3.3, 4.6], "optB88-vdW": [0.64, 1.33, -0.3, 1.9, 3.4], "RPBE": [0.83, 1.72, -4.5, -1.6, 0.4], "bonds_at_the_saddle": "C–H 1.65 Å", "log10_prefactor": 13.5}], "CH3*": [{"step": "CH3* → CH2* + H*", "values": "as above"}, {"step": "CH3* → CH3(g)", "rev-vdW-DF2": [1.69, 1.69, -0.5, 2.4, 4.4], "r²SCAN+rVV10": [1.69, 1.69, -0.6, 2.4, 4.4], "optB88-vdW": [1.59, 1.59, 0.5, 3.3, 5.2], "RPBE": [1.12, 1.12, 5.5, 7.4, 8.7], "log10_prefactor": 17.2}]}, "the_precursor_alone": {"about": "One dose and purge of the precursor on the clean face at 400 °C, in rev-vdW-DF2's simulation.", "gases_given_off_less_taken_up_per_nm2": {"H2(g)": 14, "CH3CN(g)": 4.7, "CH3CHCH2(g)": 4.7, "Ni(iPr-amd)2(g)": -3.7, "CH3CCH(g)": 2.0, "HCN(g)": 1.9, "HiPr-amd(g)": 1.8}, "left_on_each_nm2": {"C2*": 3.0, "N*": 2.9, "Al(iPr-amd)*": 0.051}, "one_of_its_routes": "3/2 NiAl(s) + Ni(iPr-amd)2(g) → 1/2 Ni5Al3(s) + HiPr-amd(g) + CH3CHCH2(g) + CH3CCH(g) + CH3CN(g) + 3/2 H2(g) + N*", "steps": [{"step": "Ni(iPr-amd)2(g) → Ni(iPr-amd)2*", "values": "as above"}, {"step": "Ni(iPr-amd)2* → Ni(iPr-amd)* + iPr-amd*", "values": "as above"}, {"step": "Ni(iPr-amd)* → Ni(CH3CH(CH2)NC(CH3)NCH(CH3)CH3)* + H*", "values": "as above"}, {"step": "Ni(CH3CH(CH2)NC(CH3)NCH(CH3)CH3)* → Ni* + CH3CH(CH2)NC(CH3)NCH(CH3)CH3*", "values": "as above"}, {"step": "CH3CH(CH2)NC(CH3)NCH(CH3)CH3* → CH3CH(CH3)NC(CH3)N* + CH3CHCH2*", "values": "as above"}, {"step": "CH3CH(CH3)NC(CH3)N* → CH3C(CH3)NC(CH3)N* + H*", "values": "as above"}, {"step": "CH3C(CH3)NC(CH3)N* → CH3C(CH2)NC(CH3)N* + H*", "values": "as above"}, {"step": "CH3C(CH2)NC(CH3)N* → CH3C(CH)NC(CH3)N* + H*", "values": "as above"}, {"step": "CH3C(CH)NC(CH3)N* → CH3C(CH)N* + CH3CN*", "values": "as above"}, {"step": "CH3C(CH)N* → CH3C(C)N* + H*", "values": "as above"}, {"step": "iPr-amd* + H* → HiPr-amd*", "rev-vdW-DF2": [0.2, 0.8, 4.5, 6.0, 7.0], "r²SCAN+rVV10": [0.35, 0.91, 3.4, 5.1, 6.2], "optB88-vdW": [0.17, 0.84, 4.1, 5.7, 6.8], "RPBE": [-0.3, 0.78, 4.8, 6.2, 7.2], "bonds_at_the_saddle": "N–H 1.40 Å", "log10_prefactor": 13.1}, {"step": "HiPr-amd* → HiPr-amd(g)", "rev-vdW-DF2": [1.4, 1.4, 4.6, 7.1, 8.8], "r²SCAN+rVV10": [1.47, 1.47, 3.9, 6.4, 8.2], "optB88-vdW": [1.56, 1.56, 3.0, 5.7, 7.6], "RPBE": [0.05, 0.05, 13.0, 13.1, 13.1], "log10_prefactor": 19.4}, {"step": "CH3C(C)N* → CH3CC* + N*", "values": "as above"}, {"step": "CH3CHCH2* → CH3CHCH2(g)", "values": "as above"}, {"step": "CH3CC* + H* → CH3CCH*", "values": "as above"}, {"step": "CH3CCH* → CH3CCH(g)", "values": "as above"}, {"step": "CH3CN* → CH3CN(g)", "values": "as above"}, {"step": "2 H* → H2*", "times": "3/2", "values": "as above"}, {"step": "H2* → H2(g)", "times": "3/2", "values": "as above"}, {"step": "Ni* → Ni(s)", "values": "as above"}, {"step": "5/2 NiAl(s) → 1/2 Ni5Al3(s) + Al*", "times": "3/5", "reaction_energy_eV": {"rev-vdW-DF2": 1.19, "r²SCAN+rVV10": 1.42, "optB88-vdW": 1.12, "RPBE": 1.33}}, {"step": "2/3 Ni(s) + Al* → 1/3 Ni2Al3(s)", "times": "3/2", "reaction_energy_eV": {"rev-vdW-DF2": -1.22, "r²SCAN+rVV10": -1.33, "optB88-vdW": -1.2, "RPBE": -1.33}}, {"step": "5/9 Ni2Al3(s) → 2/9 Ni5Al3(s) + Al*", "times": "9/10", "reaction_energy_eV": {"rev-vdW-DF2": 0.91, "r²SCAN+rVV10": 1.05, "optB88-vdW": 0.9, "RPBE": 1.02}}]}, "by_thermodynamics": {"about": "Each reactant's most favourable overall reaction by itself or with the film, whatever its rate, among the calculated solids and this network's gases, by rev-vdW-DF2's free energy at 300 °C.", "Ni(iPr-amd)2": {"reaction": "23/2 NiAl(s) + Ni(iPr-amd)2(g) → 5/2 Ni5Al3(s) + 4 AlN(s) + 15/2 C(s) + 17/2 CH4(g)", "electronic energy, and free energy at 200, 300 and 400 °C with each gas at 1 bar, in eV": {"rev-vdW-DF2": [-12.91, -17.78, -18.63, -19.46], "r²SCAN+rVV10": [-13.22, -18.09, -18.94, -19.77], "optB88-vdW": [-13.97, -18.84, -19.69, -20.52], "RPBE": [-11.65, -16.52, -17.37, -18.2]}, "agreement": "The functionals agree on the sign at 300 °C, where they differ by up to 2.32 eV, or 12% of its mean size."}, "Al(CH3)3": {"reaction": "2 NiAl(s) + Al(CH3)3(g) → Ni2Al3(s) + 3/4 C(s) + 9/4 CH4(g)", "electronic energy, and free energy at 200, 300 and 400 °C with each gas at 1 bar, in eV": {"rev-vdW-DF2": [-1.76, -2.04, -2.1, -2.16], "r²SCAN+rVV10": [-1.78, -2.06, -2.12, -2.18], "optB88-vdW": [-1.71, -1.98, -2.04, -2.1], "RPBE": [-1.58, -1.86, -1.92, -1.98]}, "agreement": "The functionals agree on the sign at 300 °C, where they differ by up to 0.20 eV, or 10% of its mean size."}, "H2": "none"}, "decomposition_in_the_gas": {"method": "Single points in Gaussian bases in our DFT code, on PBE0-D3(BJ) structures, for the single steps that a search with the learned potential OrbMol-v2 found likeliest. Saddles have transition-state theory's rates, and bonds that break without one a ceiling, from rejoining at every collision. The rates are for 10 Pa of the vapour in 100 Pa of N2, and are forward ones alone, so less is lost where the products rejoin. Surfaces, chains and routes of several steps aren't counted, and can be far faster. Against 5 measured rates of silanes' and aluminium alkyls' eliminations at high pressure, the rates were off by a mean factor of 18.1 in ωB97M-V, 19.8 in PBE0-D3(BJ) and 86.0 in r²SCAN-D4. As free-energy barriers, in ωB97M-V, 8 differences between them of over 0.2 eV (0.68 on average) were 29% off, and 100% had the right sign. So ωB97M-V missed our pass mark (tenfold, with differences under 50% off and 85% right in sign). No transition metal's rate was checked, nor the slowing at low pressure. These rates aren't in the simulation.", "Ni(iPr-amd)2": {"no_result": "It isn't given here."}, "Al(CH3)3": {"fastest_at_400_°C": "Al(CH3)3 → Al(CH3)2 + CH3", "log10 of a ceiling on the calculated channels' forward rate per second at 200, 300 and 400 °C": {"ωB97M-V": [-21.6, -14.8, -9.9], "PBE0-D3(BJ)": [-18.9, -12.6, -8.1], "r²SCAN-D4": [-17.6, -11.4, -7.1], "ωB97M(2)": [-21.1, -14.3, -9.6], "CCSD(T)": [-20.3, -13.7, -9.0]}}, "H2": {"fastest_at_400_°C": "H2 → 2 H", "log10 of a ceiling on the calculated channels' forward rate per second at 200, 300 and 400 °C": {"ωB97M-V": [-39.8, -31.6, -25.8], "PBE0-D3(BJ)": [-38.0, -30.1, -24.5], "r²SCAN-D4": [-39.4, -31.3, -25.6], "ωB97M(2)": [-39.8, -31.6, -25.8], "CCSD(T)": [-40.2, -31.9, -26.1]}}}}, "simulated_growth": {"about": "Simulated every 25 °C. Growth is the metal's atoms a nm² in the last cycle, and counts from 0.15. It's unlimited, as in chemical vapour deposition, if it's over 30 or if a dose of the precursor by itself still deposits over a quarter as much after 200 to 1,900 s of it, on the shared steps, which lack any traps or routes that this cycle's add. That deposit may then still be changing, by tenfold or more. What one reactant deposits otherwise is named at about that share, and etching is a net loss of the metal. Such rates assume an endless supply of gas. Self-limited growth needn't be saturated, since the cycle may clear the residues that stop a reactant by itself. A window is where growth is self-limited, the metal's share of the deposit is within 9 at.% of the film's, the precursor doesn't go on depositing with its residues, and no foreign solid is named. One is named only if it's favoured at the end of every dose (in unlimited growth, of the precursor's), among the elements and the incomplete set of compounds, nearly all binary, that were calculated. The face also has to hold over one atom a nm² of each of its foreign elements, even if only in whole ligands, so a solid may be favoured within a window too. Of several, the one that gains most for each of its atoms is named, though another may be more stable. Where the cycles swing, and no solid passes that test in all of them, one that passes it in over half of them is named. Wherever growth passed those tests as self-limited, up to five cycles were also run with the precursor's dose 100 times as long, and likewise with that of any co-reactant with Al or Zn. The precursor's part of a deposit is its metal, and that co-reactant's is all the rest. Unless that part was then under 4.5 atoms a nm², or under 7.5 times the usual growth, whole runs followed with the dose 10 and 100 times as long, and one that swings gives its mean. A rise from one length to the next is steep if each usual dose's length adds over 0.15 atoms a nm², and over a quarter of the usual growth. Growth doesn't count as self-limited where that part passes 45 atoms a nm² (80 for the precursor on a metal, with a co-reactant of Si or B, or with one of Al or Zn where the precursor alone deposits under 0.15) with or after a steep rise, even if it then levels off. Where the hundredfold dose gave under 45, but over 13.5 and over 22.5 times the usual growth, a dose 1,000 times as long was run too, which counts only if its own rise is steep. All those runs start from the clean face, which a longer dose can poison sooner, so a rise can be missed. The amounts are given up to 400 °C, and not for the further runs. All four functionals put every checked deposition from a halide, a carbonyl or RuO4 too far uphill, by about half of its enthalpy's mean size, so a lack of growth, or etching, may be false even where they agree.", "doubt": "As the precursor lands, a ligand already lets go of much of its hold on the metal, so its binding includes that, and its first barriers aren't those of the whole molecule. Whether a search finds such a form is partly chance, and can make similar precursors' binding differ by over 2 eV. The precursor's carbon has no sink in the model's main runs, so any that stays shuts the face, and limits the growth by assumption. A lack of deposition by the precursor alone, or a window's upper end, is therefore no sign that it's stable. In the other limit, if its carbon can also become graphite with no barrier, which may be too easy, the precursor alone first goes on depositing at 450 °C in rev-vdW-DF2. Only bare C atoms and chains become graphite, so any other fragments can jam the face, and delay that by over 100 K. In rev-vdW-DF2 at 300 and 375 to 400 °C a dose converts or removes nearly all of the main solid in the one layer within reach, so with a deeper reach it might go on.", "rev-vdW-DF2": {"outcomes": {"50 °C": "no growth of NiAl, with solid C favoured", "75 to 175 °C": "no growth of NiAl, with solid AlN favoured", "200 to 225 °C": "self-limited growth, with solid AlN favoured", "250 °C": "growth, with solid AlN favoured; the co-reactant by itself, from the clean face, goes on depositing its own metal", "275 °C": "growth, off the film's composition, with solid AlN favoured; the co-reactant by itself, from the clean face, goes on depositing its own metal", "300 °C": "growth, off the film's composition, with solid C favoured; a dose converts or removes nearly all of the main solid within reach, so the amounts may depend on that assumed depth; the co-reactant by itself, from the clean face, goes on depositing its own metal", "325 to 350 °C": "growth, off the film's composition, with solid C favoured; the co-reactant by itself, from the clean face, goes on depositing its own metal", "375 °C": "growth, off the film's composition, with solid C favoured; a dose converts or removes nearly all of the main solid within reach, so the amounts may depend on that assumed depth; the co-reactant by itself, from the clean face, goes on depositing its own metal", "400 to 425 °C": "the cycles deposit an excess of the co-reactant's metal, off the film's composition, with solid C favoured; a dose converts or removes nearly all of the main solid within reach, so the amounts may depend on that assumed depth; the co-reactant by itself, from the clean face, goes on depositing its own metal", "450 °C": "growth, off the film's composition, with solid C favoured; a dose converts or removes nearly all of the main solid within reach, so the amounts may depend on that assumed depth; the deposit rises steeply with a longer dose of Al(CH3)3, to several layers", "475 to 500 °C": "growth, off the film's composition; a dose converts or removes nearly all of the main solid within reach, so the amounts may depend on that assumed depth; the co-reactant by itself, from the clean face, goes on depositing its own metal", "525 to 600 °C": "the cycles deposit an excess of the co-reactant's metal, off the film's composition; a dose converts or removes nearly all of the main solid within reach, so the amounts may depend on that assumed depth", "625 to 650 °C": "the cycles deposit an excess of the co-reactant's metal, off the film's composition"}, "°C": [100, 150, 200, 250, 300, 350, 400], "Ni in a cycle": [0, 0.098, 0.28, 1.9, 4.3, 4.1, 3.7], "Al in a cycle": [0, 0, 2.2, 10, 23, 42], "Ni from the precursor alone, with no sink for its carbon": [0, 0.014, 0, 0, 0, 0, 0], "Ni from the precursor alone, if its residues can form solids, and its carbon graphite, with no barrier": [0, 0.014, 0.0052, 0.025, 0.015, 0, 0.019], "atoms from Al(CH3)3 alone, in one dose after a long exposure of the clean face": [0, 0, 0.033, 0.61, 5.2, 20, 40], "atoms a nm² in a cycle with longer doses of Al(CH3)3": {"225 °C": {"times as long": [1, 10, 100], "Ni": [0.7, 0.84, 1.2], "Al": [0.9, 1.6, 9.6]}}, "still_changing_in_the_last_cycle": "150 °C", "earlier_cycles_that_did_grow_where_the_last_doesn't,_if_ten_or_more": {"175 °C": 11}, "C left in broken ligands by its first dose": [16, 15, 11, 11, 7.4, 6.0, 6.1], "at_175_°C_where_the_cycles_give_no_growth": {"left_on_each_nm2": {"Al(CH3)*": 6.4, "NH*": 5.6, "CH3C(CH)N*": 0.46, "CH3C(C)N*": 0.38}, "most_limiting_step": "CH* + NH* → CHNH*, in the dose and purge of Al(CH3)3. Its barrier on the bare face is 1.23 eV. Made ten times faster both ways, it raises the growth a few cycles later from 0.1 to 0.23, the most of 51 tried that pile up no residue. Over the last 20 of 200 more cycles the mean growth is 0.21 with that haste, and 0.1 without."}}, "r²SCAN+rVV10": {"outcomes": {"50 to 175 °C": "no growth of NiAl, with solid AlN favoured", "200 to 225 °C": "self-limited growth, off the film's composition, with solid AlN favoured", "250 to 325 °C": "self-limited growth, with solid AlN favoured", "350 °C": "self-limited growth, off the film's composition, with solid C favoured", "375 °C": "growth, off the film's composition, with solid C favoured; a dose converts or removes nearly all of the main solid within reach, so the amounts may depend on that assumed depth; the deposit rises steeply with a longer dose of Al(CH3)3, to several layers", "400 to 450 °C": "growth, off the film's composition, with solid C favoured; the deposit rises steeply with a longer dose of Al(CH3)3, to several layers", "475 to 525 °C": "the cycles deposit an excess of the co-reactant's metal, off the film's composition, with solid C favoured; the co-reactant by itself, from the clean face, goes on depositing its own metal", "550 to 600 °C": "the cycles deposit an excess of the co-reactant's metal, off the film's composition; the co-reactant by itself, from the clean face, goes on depositing its own metal", "625 °C": "the cycles deposit an excess of the co-reactant's metal, off the film's composition, with solid Al4C3 favoured; the co-reactant by itself, from the clean face, goes on depositing its own metal", "650 °C": "the cycles deposit an excess of the co-reactant's metal, off the film's composition, with solid Al4C3 favoured"}, "°C": [100, 150, 200, 250, 300, 350, 400], "Ni in a cycle": [0, 0.088, 0.3, 1.4, 2.3, 2.7, 2.4], "Al in a cycle": [0, 0, 0.45, 1.7, 2.7, 4.6, 16], "Ni from the precursor alone, with no sink for its carbon": [0, 0, 0, 0, 0, 0, 0], "Ni from the precursor alone, if its residues can form solids, and its carbon graphite, with no barrier": [0, 0, 0, 0, 0.0092, 0, 0], "atoms a nm² in a cycle with longer doses of Al(CH3)3": {"325 °C": {"times as long": [1, 10, 100], "Ni": [2.7, 2.8, 2.8], "Al": [3.7, 6.1, 18]}, "350 °C": {"times as long": [1, 10, 100], "Ni": [2.7, 2.7, 2.9], "Al": [4.6, 8.1, 42]}, "375 °C": {"times as long": [1, 10, 100], "Ni": [2.6, 2.6, 2.6], "Al": [6.4, 27, 54]}, "400 °C": {"times as long": [1, 10, 100], "Ni": [2.4, 2.4, 2.4], "Al": [16, 38, 62]}}, "still_changing_in_the_last_cycle": "175 °C", "where_the_layer_swings_from_cycle_to_cycle_so_that_the_last_ones'_mean_is_given": "350 to 375 °C", "C left in broken ligands by its first dose": [16, 16, 12, 11, 10, 10, 9.9], "at_175_°C_where_the_cycles_give_no_growth": {"left_on_each_nm2": {"Al(CH3)*": 7.4, "NH*": 3.2, "CH3C(CH)N*": 0.91, "CH3C(C)N*": 0.85}, "most_limiting_step": "CH* + NH* → CHNH*, in the dose and purge of Al(CH3)3. Its barrier on the bare face is 1.29 eV. Made ten times faster both ways, it raises the growth a few cycles later from 0.12 to 0.24, the most of 44 tried that pile up no residue. Over the last 20 of 200 more cycles the mean growth is 0.17 with that haste, and 0.11 without."}}, "optB88-vdW": {"outcomes": {"50 °C": "no growth of NiAl, with solid C favoured", "75 to 225 °C": "no growth of NiAl, with solid AlN favoured", "250 to 325 °C": "self-limited growth, off the film's composition, with solid AlN favoured", "350 to 425 °C": "self-limited growth, off the film's composition, with solid C favoured", "450 to 500 °C": "growth, off the film's composition, with solid C favoured; a dose converts or removes nearly all of the main solid within reach, so the amounts may depend on that assumed depth; the deposit rises steeply with a longer dose of Al(CH3)3, to several layers", "525 to 650 °C": "the cycles deposit an excess of the co-reactant's metal, off the film's composition; a dose converts or removes nearly all of the main solid within reach, so the amounts may depend on that assumed depth"}, "°C": [100, 150, 200, 250, 300, 350, 400], "Ni in a cycle": [0.014, 0.11, 0.026, 0.4, 3.3, 7.7, 7.8], "Al in a cycle": [0, 0, 0.028, 0.58, 5.0, 12, 13], "Ni from the precursor alone, with no sink for its carbon": [0, 0.026, 0.023, 0, 0, 0, 0], "Ni from the precursor alone, if its residues can form solids, and its carbon graphite, with no barrier": [0, 0.026, 0.023, 0.015, 0.02, 0, 0.012], "atoms from Al(CH3)3 alone, in one dose after a long exposure of the clean face": [0, 0, 0, 0, 0, 0.065, 0.2], "atoms a nm² in a cycle with longer doses of Al(CH3)3": {"250 °C": {"times as long": [1, 10, 100], "Ni": [0.4, 1.4, 3.5], "Al": [0.58, 2.1, 5.2]}, "400 °C": {"times as long": [1, 10, 100], "Ni": [7.8, 8.0, 8.1], "Al": [13, 22, 59]}}, "still_changing_in_the_last_cycle": "175 °C", "earlier_cycles_that_did_grow_where_the_last_doesn't,_if_ten_or_more": {"150 °C": 15, "200 °C": 17, "225 °C": 15}, "C left in broken ligands by its first dose": [13, 15, 10, 7.7, 2.6, 2.0, 2.3], "at_225_°C_where_the_cycles_give_no_growth": {"left_on_each_nm2": {"NH*": 7.9, "Al(CH3)*": 6.2, "Al*": 0.22, "N*": 0.21}, "most_limiting_step": "CH* + NH* → CHNH*, in the dose and purge of Al(CH3)3. Its barrier on the bare face is 1.31 eV. Made ten times faster both ways, it raises the growth a few cycles later from 0.096 to 0.18, the most of 51 tried that pile up no residue. Over the last 20 of 200 more cycles the mean growth is 0.25 with that haste, and 0.094 without."}}, "RPBE": {"outcomes": {"50 to 150 °C": "no growth of NiAl", "175 to 375 °C": "no growth of NiAl, with solid C favoured", "400 to 425 °C": "the cycles deposit an excess of the co-reactant's metal, with solid C favoured", "450 °C": "the cycles deposit an excess of the co-reactant's metal", "475 to 650 °C": "the cycles deposit an excess of the co-reactant's metal; the co-reactant by itself, from the clean face, goes on depositing its own metal"}, "°C": [100, 150, 200, 250, 300, 350, 400], "Ni in a cycle": [0, 0, 0, 0, 0, 0, 0], "Al in a cycle": [0, 0, 0, 0.0055, 0, 0.3, 1.1], "Ni from the precursor alone, with no sink for its carbon": [0, 0, 0, 0, 0, 0, 0], "Ni from the precursor alone, if its residues can form solids, and its carbon graphite, with no barrier": [0, 0, 0, 0, 0, 0, 0], "atoms from Al(CH3)3 alone, in one dose after a long exposure of the clean face": [0, 0, 0, 0, 0.013, 0.034, 0.061], "still_changing_in_the_last_cycle": "325 °C", "C left in broken ligands by its first dose": [0, 0, 0, 0, 0, 0, 0], "at_375_°C_where_the_cycles_give_no_growth": {"left_on_each_nm2": {"Al*": 13, "Al(CH3)*": 4.1}}}, "rev-vdW-DF2, if every adsorbate crowds every other": {"50 to 100 °C": "no growth of NiAl, with solid C favoured", "125 to 200 °C": "no growth of NiAl, with solid AlN favoured", "225 to 275 °C": "self-limited growth, with solid AlN favoured", "300 °C": "self-limited growth, with solid C favoured", "325 to 350 °C": "self-limited growth, off the film's composition, with solid C favoured", "375 °C": "self-limited growth, off the film's composition", "400 to 500 °C": "no growth of NiAl", "525 to 575 °C": "no growth of NiAl; the precursor by itself deposits more if its residues can form Ni3C (which is unstable to its elements at 300 °C, and so stands for an impure film)", "600 °C": "self-limited growth", "625 to 650 °C": "self-limited growth; a dose converts or removes nearly all of the main solid within reach, so the amounts may depend on that assumed depth"}}, "one_simulated_cycle": {"about": "Cycle 100 of rev-vdW-DF2's simulation at 225 °C, on each nm². Only the largest amounts are given.", "doses": [{"dose": "Ni(iPr-amd)2", "gases_given_off_less_taken_up": {"H2(g)": 1.7, "CH3CHCH2(g)": 0.7, "Ni(iPr-amd)2(g)": -0.7, "CH3CN(g)": 0.7, "Al(iPr-amd)(CH3)2(g)": 0.33, "CH3CCH(g)": 0.11, "AlH2(iPr-amd)(g)": 0.1}, "left_after_its_purge": {"Al(CH3)*": 5.6, "NH*": 3.2, "Al*": 0.97, "CH3C(C)N*": 0.92, "N*": 0.76, "C2*": 0.53}, "change_in_solids": {"NiAl(s)": 1.6, "Ni2Al3(s)": -0.33, "Ni3Al4(s)": -0.071}}, {"dose": "Al(CH3)3", "gases_given_off_less_taken_up": {"H2(g)": 3.6, "Al(CH3)3(g)": -2.2, "CH3CCH(g)": 0.88, "C2H2(g)": 0.37, "Al(iPr-amd)(CH3)2(g)": 0.23, "AlH(CH3)2(g)": 0.18, "HCN(g)": 0.17}, "left_after_its_purge": {"Al(CH3)*": 7.7, "NH*": 2.8, "CH3C(C)N*": 0.98, "Al*": 0.95, "C2*": 0.85, "N*": 0.73}, "change_in_solids": {"NiAl(s)": 0.12, "Ni2Al3(s)": -0.035}}, {"dose": "H2", "gases_given_off_less_taken_up": {"H2(g)": -1.5, "C2H4(g)": 0.45, "AlH(CH3)2(g)": 0.35, "HCN(g)": 0.32, "CH3CCH(g)": 0.15, "CH4(g)": 0.14, "Al(CH3)3(g)": 0.11}, "left_after_its_purge": {"Al(CH3)*": 6.3, "NH*": 3.3, "Al*": 1.2, "N*": 0.68, "C2*": 0.48, "CHCC*": 0.47}, "change_in_solids": {"NiAl(s)": -1.4, "Ni2Al3(s)": 0.48, "Ni3Al4(s)": 0.16}}]}, "simulated_window_up_to_400_°C": {"rev-vdW-DF2": "none", "r²SCAN+rVV10": "none", "optB88-vdW": "none", "RPBE": "none", "agreement": "No functional has one.", "rev-vdW-DF2, if every adsorbate crowds every other": "none", "self-limited growth, without the window's other conditions": {"rev-vdW-DF2": "200 to 225 °C", "r²SCAN+rVV10": "200 to 350 °C", "optB88-vdW": "250 to 400 °C", "RPBE": "none"}}}